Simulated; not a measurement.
{"formula": "LaP", "space_group": "Fm-3m", "property": "effective masses", "method": {"name": "HSE06 with spin–orbit coupling and without phonons, as the bare bands' conductivity masses, averaged over each edge's carriers at 300 K", "program": "dft"}, "caution": "Some of these results are doubtful; see the notes after them.", "values": {"electron_mass_mₑ": 0.14, "electron_density_of_states_mass_mₑ": 0.45, "effective_density_of_conduction_states_at_300_K_per_cm3": 7.6e+18, "hole_mass_mₑ": 0.33, "hole_density_of_states_mass_mₑ": 0.54, "effective_density_of_valence_states_at_300_K_per_cm3": 9.9e+18}, "structure": {"cell": {"a": 6.05}, "sites": [["La", "4a", 0, 0, 0], ["P", "4b", 0.5, 0.5, 0.5]], "relaxed_in": "r²SCAN+rVV10", "starting_structure": "a measured one from the Crystallography Open Database"}, "ground_state": {"method": "r²SCAN+rVV10", "program": "dft", "energy_above_hull_meV_per_atom": 0, "magnetic_order": "none"}, "notes_on_the_results": {"notes": ["Electrons at 300 K, from the DFT code's levels in HSE06, with spin–orbit coupling. The sums are on a k-mesh of 256,000 points, which is filled where there are carriers. HSE06's levels were found at 83 distinct points, and give a gap of 0.08 eV. The electrons lie in three valleys at X.", "Over all their valleys, the conductivity mass is 0.14 mₑ in all directions. The density-of-states mass is 0.45 mₑ, and so the complexity factor is 5.5, which is that mass over the conductivity mass's harmonic mean in all three directions, both unrounded, to the power 3/2. Among the calculated states within 0.1 eV of the edge, the next band lies at least 3.90 eV higher at the same wavevector.", "The least direct gap is only 0.39 eV. Light masses often go nearly as that gap, and then share HSE06's error in it. Their mean at 300 K can be well above the mass at the edge itself.", "Holes at 300 K, from the DFT code's levels in HSE06, with spin–orbit coupling. The sums are on a k-mesh of 157,216 points, which is filled where there are carriers. HSE06's levels were found at 80 distinct points, and give a gap of 0.08 eV. The holes lie in one valley at Γ.", "Over all their valleys, the conductivity mass is 0.33 mₑ in all directions. The density-of-states mass is 0.54 mₑ, and so the complexity factor is 2.0, which is that mass over the conductivity mass's harmonic mean in all three directions, both unrounded, to the power 3/2. Somewhere among the calculated states within 0.1 eV of the edge, the band meets the next.", "The remaining notes are on the crystal's structure and ground state.", "The ground state's bands, in r²SCAN+rVV10, touch or overlap only slightly, and that functional can close a real gap."], "on_the_method": {"known_error": "We have no test on so narrow a gap, and in our tests on 15 crystals without moments and with gaps over 1 eV, HSE06's electron masses were typically 10% from the measured ones, while holes' are less sure."}}, "run_times": {"this_property": ["HSE06 single point with band energies, 4 runs (2 atoms, 7×7×7 k-mesh): from 15 s (bands at 4 k-points) to 65 s (bands at 6 k-points) on 16 vCPUs, summing to 2.2 min.", "r²SCAN single point with band energies, 2 runs (2 atoms, 5×5×5 k-mesh): 2 s (bands at 48 k-points) and 2 s (bands at 47 k-points) on 4 vCPUs (Intel Xeon).", "r²SCAN+SOC single point with band energies, 2 runs (2 atoms, 5×5×5 k-mesh): 8 s (bands at 47 k-points) and 9 s (bands at 48 k-points) on 4 vCPUs (Intel Xeon).", "HSE06+SOC single point with band energies, 22 runs (2 atoms, 5×5×5 k-mesh): from 15 s (bands at 2 k-points) to 2.5 min (bands at 19 k-points) on 16 vCPUs, summing to 23 min.", "Together these used 6.8 vCPU-hours."]}}